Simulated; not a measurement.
{"material": "amorphous B₂₇N₂₇H₂₄Si₂₂ at 2.616 g/cm³", "family": "covalent amorphous films", "design": {"base": "Si", "second": "B", "second_percent": 27, "third": "N", "third_percent": 27, "fourth": "H", "fourth_percent": 24, "packing": 101}, "nominal_atomic_percent": {"B": 27.0, "H": 24.0, "N": 27.0, "Si": 22.0}, "method": "One cell of this glass, which learned potentials quenched from the melt and DFT then relaxed. One cell's values scatter about the glass's. Springs hindered gas molecules from forming while it was hot, and where there is Si they also hinder any O from bonding to C or H. The density is an input. So fast a quench leaves far more dangling bonds than a real film has, and the composition may really crystallise or unmix. VASP then calculated the cells in r²SCAN+rVV10 at one k-point, without spin. A cell counts as relaxed if no force is over 0.15 eV/Å. A learned potential proposes how the ions follow a strain or a field, and directions in which it slides are pinned. That can leave one cell's modulus a fifth too high. The moduli are Voigt's averages, an upper bound. Neighbours are counted within 0.4 Å of the sum of their covalent radii but not across four-membered rings, and their means are over the atoms other than hydrogen. The mean bond length averages each kind of bond's median, and leaves out bonds to hydrogen. The formation energy is from the elements' crystals and molecules, whose runs had their own cutoff and k-meshes, with no correction. The electrons' responses are plain r²SCAN's. The spectrum is of independent electrons on a finer mesh, with the empty bands raised by HSE06's shift. The index is at 633 nm, from ε∞ in a finite field, with that spectrum's dispersion. A defect's absorption can pull a cell's index below √ε∞.", "check_against_measurements": {"summary": "Against measurements on deposited films, at their measured densities, this method's mean error, and its root-mean-square error in a change, were: Young's modulus 15% high and 31% (9 cases, and 4 with no value); index 31% high and 76% (10 cases, and 7 with no value); dielectric constant κ 4% low and 23% (13 cases, and 1 with no value). Over amorphous materials of all sorts, they were 1% high and 2% for 50 bond lengths, and 1% high and 13% for 53 coordination numbers. The index did no better than predicting no change. No formation energy or thermal conductivity was compared.", "properties": {"Young's modulus": {"bar": "missed, with an error in a change of 31%, against a bar of 22% and 143% for predicting no change", "least_change_taken_as_resolved": "37%"}, "dielectric constant κ": {"bar": "missed, with an error in a change of 23%, against a bar of 15% and 40% for predicting no change", "least_change_taken_as_resolved": "27%"}, "mean bond length": {"bar": "missed, with an error in a change of 2.7% among films, against a bar of 2% and 22% for predicting no change", "least_change_taken_as_resolved": "4%"}, "mean coordination number": {"bar": "missed, with an error in a change of 13% (15% among films), against a bar of 10% and 69% for predicting no change", "least_change_taken_as_resolved": "17%"}}, "failed": {"refractive index": "an error in a change of 76%, against a bar of 3.5% and 18% for predicting no change"}}, "atoms_in_the_cell": {"B": 32, "H": 28, "N": 32, "Si": 26}, "density_g_per_cm3": 2.616, "youngs_modulus_gpa": 212.973, "mean_coordination": 3.711, "mean_bond_length_angstrom": 1.757, "formation_energy_ev_per_atom": -0.354, "pressure_gpa": 12.034, "bulk_modulus_gpa": 148.948, "shear_modulus_gpa": 84.4, "failures": [], "structure_from_the_learned_potential": {"cubic_cell_side_angstrom": 9.951, "positions_angstrom": {"B": [[2.805, 4.394, 1.546], [3.844, 8.187, 9.296], [6.347, 8.95, 9.497], [2.824, 5.447, 3.369], [4.694, 5.282, 7.13], [3.091, 8.041, 3.5], [7.042, 1.154, 3.019], [2.137, 8.591, 6.345], [3.88, 6.628, 5.326], [5.024, 0.837, 0.728], [7.102, 5.443, 7.136], [2.165, 3.025, 3.374], [3.627, 5.615, 9.403], [8.174, 5.075, 4.13], [8.111, 7.251, 8.499], [9.507, 6.041, 6.669], [5.779, 6.563, 9.078], [3.258, 6.813, 1.47], [3.414, 4.104, 5.354], [2.716, 1.926, 1.147], [7.703, 3.86, 1.239], [7.399, 3.04, 8.823], [9.329, 4.622, 1.273], [2.72, 0.549, 9.09], [2.834, 9.357, 1.358], [4.733, 3.54, 3.251], [4.626, 5.882, 2.094], [5.956, 4.154, 5.293], [0.891, 4.79, 4.932], [4.501, 3.324, 0.212], [2.156, 5.661, 6.936], [6.386, 7.514, 2.617]], "H": [[2.859, 7.653, 6.309], [2.114, 4.72, 7.752], [8.67, 6.421, 9.175], [5.827, 9.174, 7.36], [9.898, 3.759, 1.891], [9.784, 3.931, 3.407], [3.88, 8.837, 3.995], [4.905, 0.11, 1.665], [4.048, 0.901, 4.048], [0.754, 5.789, 8.783], [7.318, 1.863, 0.624], [3.532, 3.133, 7.984], [4.248, 2.468, 3.016], [3.069, 3.216, 6.068], [6.342, 7.298, 7.285], [3.603, 8.19, 8.111], [6.889, 4.656, 0.779], [2.191, 6.6, 7.665], [8.027, 6.075, 4.774], [4.93, 1.852, 7.687], [6.947, 4.164, 8.798], [5.757, 8.416, 2.152], [6.959, 0.468, 2.053], [7.681, 7.548, 0.988], [5.534, 3.717, 9.796], [1.066, 2.519, 5.423], [6.303, 5.971, 0.024], [2.885, 1.465, 6.239]], "N": [[3.188, 9.428, 9.916], [6.846, 6.662, 7.924], [3.516, 5.418, 6.204], [9.621, 9.358, 1.423], [3.019, 6.881, 9.869], [3.99, 4.643, 2.528], [5.996, 0.448, 9.673], [7.824, 7.33, 1.985], [4.252, 2.082, 0.795], [5.337, 7.962, 9.477], [2.287, 0.68, 1.984], [9.278, 0.831, 9.016], [7.769, 8.52, 9.252], [4.632, 5.746, 8.436], [9.573, 4.352, 4.317], [2.154, 5.722, 2.032], [2.175, 3.12, 1.957], [2.965, 8.145, 2.058], [7.222, 3.851, 4.552], [3.25, 6.678, 4.065], [4.972, 7.527, 5.705], [2.175, 1.736, 9.678], [8.462, 5.095, 6.856], [5.958, 4.843, 6.56], [2.19, 4.309, 4.254], [0.867, 5.604, 6.094], [9.114, 7.406, 7.113], [4.736, 3.861, 4.704], [5.947, 6.111, 2.41], [7.866, 2.673, 0.327], [0.625, 8.41, 9.05], [3.328, 4.316, 0.096]], "Si": [[0.542, 8.549, 7.337], [2.567, 1.11, 3.766], [2.951, 0.252, 7.117], [9.634, 2.123, 0.117], [9.428, 9.097, 4.431], [9.244, 9.26, 9.725], [6.161, 0.381, 4.638], [6.253, 1.514, 8.294], [2.265, 3.249, 8.764], [1.241, 6.983, 9.658], [8.624, 2.915, 5.24], [7.457, 0.762, 6.503], [0.51, 6.184, 1.673], [9.373, 8.023, 2.485], [8.89, 3.536, 7.527], [6.334, 7.935, 4.636], [4.82, 9.186, 6.263], [8.048, 8.461, 6.038], [9.589, 0.683, 7.32], [0.386, 0.906, 1.921], [0.97, 2.441, 6.891], [6.666, 3.083, 2.932], [0.209, 4.204, 9.411], [1.698, 9.168, 4.602], [7.6, 5.54, 2.273], [8.909, 1.224, 3.717]]}}, "structure_relaxed_by_dft": {"cubic_cell_side_angstrom": 9.951, "positions_angstrom": {"B": [[2.798, 4.377, 1.524], [3.847, 8.166, 9.312], [6.343, 8.928, 9.525], [2.801, 5.41, 3.336], [4.705, 5.308, 7.118], [2.983, 7.915, 3.437], [7.092, 1.157, 3.027], [2.151, 8.65, 6.369], [3.769, 6.671, 5.347], [5.043, 0.831, 0.773], [7.115, 5.46, 7.142], [2.201, 3.032, 3.37], [3.61, 5.596, 9.375], [8.181, 5.113, 4.106], [8.125, 7.221, 8.557], [9.533, 6.003, 6.701], [5.778, 6.533, 9.095], [3.208, 6.782, 1.432], [3.406, 4.12, 5.359], [2.74, 1.929, 1.135], [7.709, 3.844, 1.294], [7.339, 3.022, 8.815], [9.323, 4.587, 1.252], [2.782, 0.545, 9.109], [2.822, 9.366, 1.36], [4.747, 3.547, 3.269], [4.588, 5.905, 2.1], [5.959, 4.171, 5.302], [0.918, 4.8, 4.928], [4.524, 3.342, 0.256], [2.172, 5.679, 6.962], [6.402, 7.581, 2.488]], "H": [[2.805, 7.674, 6.169], [2.169, 4.796, 7.826], [8.689, 6.381, 9.221], [5.826, 9.006, 7.399], [0.005, 3.762, 1.869], [9.813, 4.017, 3.336], [3.209, 8.884, 4.144], [4.914, 0.13, 1.734], [4.104, 0.758, 4.04], [0.674, 5.876, 8.679], [7.203, 1.877, 0.651], [3.576, 3.175, 7.94], [4.195, 2.471, 3.068], [3.029, 3.244, 6.09], [6.373, 7.338, 7.361], [3.631, 8.186, 8.116], [6.91, 4.707, 0.849], [2.231, 6.686, 7.596], [8.063, 6.108, 4.775], [4.926, 1.838, 7.684], [6.881, 4.134, 8.734], [5.766, 8.538, 2.175], [7.007, 0.481, 2.05], [7.715, 7.584, 0.898], [5.566, 3.777, 9.91], [0.993, 2.497, 5.382], [6.298, 5.931, 0.052], [2.875, 1.477, 6.262]], "N": [[3.211, 9.409, 9.948], [6.862, 6.659, 7.965], [3.509, 5.447, 6.203], [9.663, 9.365, 1.426], [2.993, 6.859, 9.854], [4.013, 4.643, 2.521], [5.985, 0.417, 9.694], [7.827, 7.344, 1.914], [4.296, 2.087, 0.824], [5.339, 7.926, 9.516], [2.292, 0.682, 1.992], [9.262, 0.813, 9.011], [7.778, 8.488, 9.308], [4.642, 5.722, 8.439], [9.599, 4.394, 4.275], [2.127, 5.695, 1.998], [2.165, 3.11, 1.951], [2.893, 8.124, 2.068], [7.234, 3.876, 4.546], [3.121, 6.664, 4.065], [4.899, 7.574, 5.562], [2.235, 1.734, 9.667], [8.478, 5.085, 6.897], [5.974, 4.901, 6.534], [2.209, 4.306, 4.252], [0.89, 5.577, 6.116], [9.144, 7.384, 7.149], [4.737, 3.844, 4.731], [5.913, 6.221, 2.436], [7.776, 2.669, 0.334], [0.647, 8.432, 9.054], [3.329, 4.299, 0.088]], "Si": [[0.567, 8.553, 7.348], [2.685, 1.168, 3.723], [3.029, 0.265, 7.144], [9.515, 2.09, 0.146], [9.418, 9.026, 4.388], [9.256, 9.254, 9.732], [6.296, 0.338, 4.623], [6.229, 1.474, 8.302], [2.313, 3.234, 8.753], [1.217, 6.952, 9.586], [8.692, 2.995, 5.172], [7.477, 0.605, 6.568], [0.477, 6.133, 1.62], [9.393, 7.998, 2.426], [8.827, 3.464, 7.464], [6.352, 7.867, 4.653], [4.878, 9.186, 6.273], [8.095, 8.317, 6.032], [9.62, 0.729, 7.317], [0.415, 0.924, 1.915], [1.022, 2.527, 6.88], [6.658, 3.08, 2.941], [0.232, 4.06, 9.405], [1.635, 9.4, 4.73], [7.588, 5.544, 2.25], [8.96, 1.208, 3.743]]}}, "run_times": ["melt and quenches on learned NEPs in LAMMPS, and an anneal on PET-MAD-S 1.6, 6 runs (118 to 123 atoms): 6,238 to 6,850 s each on 4 vCPUs (AMD EPYC).", "r²SCAN+rVV10 relaxation in VASP, 5 runs (118 to 123 atoms): 349 to 956 s each on 16 vCPUs (AMD EPYC, Intel Xeon).", "r²SCAN response to a field in VASP, 3 runs (118 to 123 atoms): 480 to 1,292 s each on 16 vCPUs (Intel Xeon).", "r²SCAN+rVV10 force constants in VASP, 3 runs (118 to 123 atoms): 428 to 759 s each on 16 vCPUs (AMD EPYC, Intel Xeon).", "r²SCAN+rVV10 elastic constants in VASP, 5 runs (118 to 123 atoms): 488 to 995 s each on 16 vCPUs (AMD EPYC, Intel Xeon).", "HSE06 levels in VASP, 3 runs (118 to 123 atoms): 53 to 98 s each on 16 vCPUs (AMD EPYC, Intel Xeon).", "r²SCAN optical spectrum in VASP, 3 runs (118 to 123 atoms): 235 to 416 s each on 16 vCPUs (AMD EPYC, Intel Xeon)."]}